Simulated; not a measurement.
{"formula": "B6P", "space_group": "R-3m", "property": "the gap and the moments in a hybrid functional", "method": {"name": "a hybrid functional, starting from the crystal as relaxed in r²SCAN", "program": "dft", "settings": {"hybrid": "r2SCAN0"}, "run_in": "r²SCAN0", "as_run": ["The DFT code calculated the crystal as relaxed in r²SCAN, with no atom moved, in r²SCAN0, which has 25% exact exchange at every range, with the rest of exchange and correlation from r²SCAN."], "in_general": "Bands and any moments are made self-consistent in the hybrid from the ground state's magnetic order, with atoms held and without spin–orbit coupling. The less a crystal screens, the more exact exchange it needs. In our tests against 125 nonmagnetic solids' measured gaps, HSE06 was mostly nearer where PBE0 gave under 5 eV, which averaged 0.5 too wide. PBE0 was nearer above. Beyond 6.5 eV both fell short. The DFT code gives the levels and the moments, and our own scripts find the band edges among them."}, "notes": ["The DFT code calculated the crystal as relaxed in r²SCAN, with no atom moved, in r²SCAN0, which has 25% exact exchange at every range, with the rest of exchange and correlation from r²SCAN."], "structure": {"cell": {"a": 5.98, "c": 11.829}, "sites": [["B", "18h", 0.1046, 0.8954, 0.3826], ["B", "18h", 0.1555, 0.8445, 0.5284], ["P", "6c", 0, 0, 0.0949]], "relaxed_in": "r²SCAN", "starting_structure": "a calculated one from the Materials Project"}, "values": {"band_gap_by_r²SCAN0_in_eV": 3.98}, "notes_on_the_results": {"notes": ["Band gap (r²SCAN0): 3.98 eV, indirect, from the zone-boundary point k = (0, 0, 1.5) to the zone-boundary point k = (0.5, 0, 0.5). The least direct gap is 4.30 eV, at the zone-boundary point k = (0.5, 0, 0.5). r²SCAN's own gap is 2.67 eV, and its least direct gap is 2.74 eV. Here k is in the reciprocal axes of the conventional cell."]}, "run_times": {"this_calculation": ["r²SCAN0 single point with band energies (14 atoms, 80 k-points, bands at 4 k-points): 11 s on 16 vCPUs (AMD EPYC)."]}}